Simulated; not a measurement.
{"stack_from_the_bottom_up": "Cu(001) | Ru-terminated RuAl(001)", "subject": "The electrical resistance and the adhesion of a clean, sharp join of two conductors, as at the floor of a via in a chip's wiring.", "series": ["Sharp joins of Cu and RuAl (what changes is their faces or their orientation, and with those the strains of the match)", "Sharp joins with Cu(001) (what changes is the other conductor, and with it the match of the lattices)", "Sharp joins with Ru-terminated RuAl(001) (what changes is the other conductor, and with it the match of the lattices)"], "method": {"structure": "Plane-wave PAW r²SCAN in our DFT code, at 0 K, with a smooth cutoff centred on 450 eV and no spin–orbit coupling. The slab has 175 atoms and 86 Å², with vacuum beyond it and a dipole correction. Its crystals share one plane lattice, at which each bulk was relaxed along the normal. Each lead's outer planes keep that bulk's spacing, and the upper ones move as one block. The rest was relaxed with 10 k-points in the plane and 0.2 eV of Gaussian smearing, with spin. The candidate forms were ranked without spin, and only the lowest few were tried with it.", "search": "The learned potentials PET-MAD-XS and PET-MAD proposed forms, in 810 relaxations and short anneals. Those varied each crystal's translation and twin, and the number of each lead's atoms at its face (by whole formula units), which come from or go to its bulk. The first, independent searches ended 0.00 and 0.01 J/m² over PET-MAD's lowest, and others went on from their forms, so a lower one may well exist. r²SCAN relaxed 6 forms, and a further search followed. It held a compound lead's face at a fixed, higher count of atoms, in 5 separate runs on the same potentials, with 375 relaxations and anneals in all. Added atoms could reach further out by their own volume, but forms whose first layers mixed were set aside. Searches like the first, with that room, went on from its lowest forms for 675 more. r²SCAN relaxed 14 new forms, and the lowest of all that kept both leads' crystals whole is given. The faces, their terminations and orientation, and the repeat were chosen, and not searched. The interfaces were kept sharp, so mixing and reaction weren't tried.", "resistance": "Landauer transmission at zero bias between two semi-infinite perfect crystals, from plane-wave PAW DFT in our DFT code, in r²SCAN, PBEsol and LDA, all on one structure. The junction's potential comes from a slab of 323 atoms, with about 15 Å or more of each crystal, k-points that span 38 Å or more, a Gaussian smearing of 0.1 eV and no search for lower electronic states. Each crystal's potential comes from a bulk run of its own. The plane waves fade out smoothly around 450 eV in r²SCAN, 360 eV in PBEsol and 450 eV in LDA. The conductance per area, G, is averaged over the electrons' energies at 300 K, with the atoms at rest, and is summed over 52 inequivalent k-points in r²SCAN, on a fixed mesh of 10×10. With G₁ and G₂ the perfect crystals' ballistic conductances, the specific resistance is 1/G − (1/G₁ + 1/G₂)/2, a formula that takes the arriving electrons' directions to be randomised. G is both spins' sum, as if they mixed freely in the crystals. 1 fΩ m² is 10⁻¹⁵ Ω m².", "adhesion": "The work of adhesion parts two materials. A bare lead is left with a perfect, pure face, for which any atoms come from or go to its bulk. Each half keeps the stack's plane lattice, and was shaken and relaxed by r²SCAN, with no search for reconstructions. The energies are single points with 24 k-points and 0.15 eV of smearing, extrapolated to none, each with a search for lower electronic states, which tries other magnetic orders in r²SCAN only. PBEsol and RPBE use r²SCAN's structures, scaled evenly to their own mean volume of the two leads."}, "checks_and_errors": {"resistance": "This method missed its lab check. On sharp joins of 27 pairs of elemental metals, the main method differed from the resistances measured in cold, mostly sputtered multilayers by a factor of 1.8 on average, with 16 too high, and several off by over threefold. A magnet counted by a quarter of the sum of its two spins' resistances. Without the 4 pairs that mix most in those samples the mean factor was 1.6. Where two pairs' measurements differ by over 75%, it ordered them rightly 83% of the time. Through a layer of h-BN it was many orders of magnitude under the one measurement, whose transferred sheet may not have been in clean contact. We found no usable measurement for a conducting liner, a residue or a compound's join. As a second code, SIESTA with TBtrans repeated 88 of our smaller junctions in PBEsol, on the same structures and by the same formula. Of those, 53 had a liner or residue, and 81 were drawn at random. It gave no result on 2 more. It hadn't finished 2 more. Our DFT code's whole resistance differed from SIESTA's by a median 1.9%, and by at most 17%.", "adhesion": "Works of adhesion missed our lab check, on 12 similar pairs, nearly all with Cu. Clean cells at 0 K differed from the measurements, most of which were made hot, by 99% of their size on average (10 too high).", "our_tests_of_these_stacks": "In 12 stacks, longer leads with refined k-points moved the resistance by under 4%, but by 9% through graphene. In eight, denser k-points moved the work by under 1%. Relaxing 4 Å more of each lead moved the work by up to 3%, and the resistance by up to 4% in six joins and by 5, 9 and 21% through three crystalline films. In 12 joins drawn at random, a search of twice the effort from another seed found a form over 0.01 J/m² lower once, by 0.02 J/m². Another orientation can change both values far more. ", "limits": "A real join is often rough, mixed or contaminated. A small repeat has no widely spaced misfit dislocations, and fixes the crystals' orientation and strain."}, "layers_in_r²SCAN": {"lower Cu": {"crystal": "fcc", "surface_cells": 13, "principal_strains_in_the_plane_percent": [1.7, 1.7], "strain_along_the_normal_percent": -2.6}, "upper RuAl": {"crystal": "CsCl type", "surface_cells": 10, "principal_strains_in_the_plane_percent": [-1.7, -1.7], "strain_along_the_normal_percent": 1.6, "least_angle_between_its_closest_rows_and_those_of_the_crystal_below_deg": 15}, "atoms_added_to_the_lower_and_the_upper_lead's_perfect_face": [4, 10]}, "resistance": {"by_method": {"r²SCAN": {"specific_resistance_fOhm_m2": 1.73, "conductance_per_fOhm_m2": 0.3857, "perfect_crystal's_ballistic_conductance_per_fOhm_m2": {"lower Cu": 1.1, "upper RuAl": 1.22}, "percent_of_channels_reflected": {"lower Cu": 64.8, "upper RuAl": 68.5}, "percent_that_must_reflect_for_want_of_a_channel_at_the_same_wavevector_of_this_cell": {"lower Cu": 1.0, "upper RuAl": 12.0}, "specific_resistance_by_spin_fOhm_m2": {"up": 3.31, "down": 3.61}, "change_in_the_resistance_on_every_other_k_point_percent": 1.0}, "PBEsol": {"specific_resistance_fOhm_m2": 1.69, "conductance_per_fOhm_m2": 0.3933, "perfect_crystal's_ballistic_conductance_per_fOhm_m2": {"lower Cu": 1.1, "upper RuAl": 1.24}, "percent_of_channels_reflected": {"lower Cu": 64.2, "upper RuAl": 68.4}, "percent_that_must_reflect_for_want_of_a_channel_at_the_same_wavevector_of_this_cell": {"lower Cu": 1.0, "upper RuAl": 12.0}, "specific_resistance_by_spin_fOhm_m2": {"up": 3.37, "down": 3.37}, "change_in_the_resistance_on_every_other_k_point_percent": 0.8}, "LDA": {"specific_resistance_fOhm_m2": 1.67, "conductance_per_fOhm_m2": 0.3951, "perfect_crystal's_ballistic_conductance_per_fOhm_m2": {"lower Cu": 1.1, "upper RuAl": 1.24}, "percent_of_channels_reflected": {"lower Cu": 64.1, "upper RuAl": 68.2}, "percent_that_must_reflect_for_want_of_a_channel_at_the_same_wavevector_of_this_cell": {"lower Cu": 1.0, "upper RuAl": 12.0}, "specific_resistance_by_spin_fOhm_m2": {"up": 3.35, "down": 3.35}, "change_in_the_resistance_on_every_other_k_point_percent": 0.7}}, "range_across_methods_as_percent_of_their_mean": 3.2, "what_it_adds_to_a_via_of_10_by_10_nm_in_r²SCAN_ohm": 17.3, "specific_resistance_if_the_join_scattered_every_electron_at_random_from_r²SCAN's_leads_fOhm_m2": 0.864, "spin": "r²SCAN's resistance is with spin, and with moments of up to 0.6 μB at or near the join. Without spin the same structure has 1.75 fΩ m² (1% more). PBEsol and LDA lost those moments, which may be an artefact of r²SCAN, so the value without spin is the one to compare across methods.", "r²SCAN_without_spin": {"specific_resistance_fOhm_m2": 1.75, "conductance_per_fOhm_m2": 0.3821, "perfect_crystal's_ballistic_conductance_per_fOhm_m2": {"lower Cu": 1.1, "upper RuAl": 1.22}, "percent_of_channels_reflected": {"lower Cu": 65.2, "upper RuAl": 68.8}, "percent_that_must_reflect_for_want_of_a_channel_at_the_same_wavevector_of_this_cell": {"lower Cu": 1.0, "upper RuAl": 12.0}, "change_in_the_resistance_on_every_other_k_point_percent": 0.6}}, "adhesion": {"lower Cu | upper RuAl": {"work_of_adhesion_J_m2": {"r²SCAN": 3.7, "PBEsol": 4.2, "RPBE": 2.96}, "work_functions_of_the_parted_faces_in_r²SCAN_eV": {"lower half": 4.51, "upper half": 4.38}}}, "other_low_forms": [{"r²SCAN_energy_over_the_given_form_J_m2": 0.01, "r²SCAN_specific_resistance_fOhm_m2": 1.78}], "bonds_and_charges_in_r²SCAN": {"lower Cu | upper RuAl": {"spacing_of_the_two_first_layers_A": 1.13, "their_ranges_of_heights_A": [0.05, 0.6], "pairs_of_the_two_materials": {"Cu-Al": {"shortest_A": 2.36, "within_3.04_A": {"per_nm2": 18.6, "mean_A": 2.54}}, "Cu-Ru": {"shortest_A": 2.46, "within_3.32_A": {"per_nm2": 30.2, "mean_A": 2.73}}}, "atoms_at_the_interface": {"lower Cu": {"Cu": {"atoms": 4, "mean_bader_charge_e": -0.57, "mean_hirshfeld_moment_muB": 0.0}}, "upper RuAl": {"Ru": {"atoms": 5, "mean_bader_charge_e": -0.13, "mean_hirshfeld_moment_muB": 0.28}, "Al": {"atoms": 5, "mean_bader_charge_e": 1.95, "mean_hirshfeld_moment_muB": 0.0}}}}, "the leads' deeper relaxed planes": {"lower Cu": {"Cu": {"atoms": 39, "mean_bader_charge_e": 0.0, "mean_hirshfeld_moment_muB": 0.0}}, "upper RuAl": {"Al": {"atoms": 20, "mean_bader_charge_e": 2.14, "mean_hirshfeld_moment_muB": 0.0}, "Ru": {"atoms": 10, "mean_bader_charge_e": -2.23, "mean_hirshfeld_moment_muB": -0.03}}}, "net_bader_charge_e_per_nm2": {"lower Cu": -3.4, "upper RuAl": 3.4}}, "notes": ["The given form has 4 atoms added to the lower Cu's perfect face and 10 atoms added to the upper RuAl's perfect face. That takes diffusion, so a real interface needn't reach it. ", "The upper RuAl is Ru-terminated as cut and when bare, but here its first layer is 5 Al + 5 Ru.", "In PBEsol and LDA: some or all of the moments that the run started with faded.", "The largest moment between the leads is 0.6 μB in r²SCAN, 0.0 μB in PBEsol and 0.0 μB in LDA.", "r²SCAN found moments of up to 1.2 μB in the stack and 1.2 μB in the upper half, counting the slab's far faces.", "RPBE found moments of up to 0.7 μB in the stack and 0.8 μB in the upper half, counting the slab's far faces.", "The first layer of a lead with added atoms, whose spacing is given, ends at the widest gap in height that begins within 1 Å of its outermost atom."], "structure": {"about": "The relaxed slab. Its first 39 atoms and its next 30 are perfect crystal, which the lower and the upper lead continue.", "cell_A": [[9.2747, 0.0, 0.0], [0.0, 9.2747, 0.0], [0.0, 0.0, 35.0]], "atoms_A": [["Cu", 1.784, 8.918, 9.984], ["Cu", 3.21, 6.778, 9.984], ["Cu", 4.637, 4.637, 9.984], ["Cu", 6.064, 2.497, 9.984], ["Cu", 7.491, 0.357, 9.984], ["Cu", 8.918, 7.491, 9.984], ["Cu", 1.07, 5.351, 9.984], ["Cu", 2.497, 3.21, 9.984], ["Cu", 3.924, 1.07, 9.984], ["Cu", 5.351, 8.205, 9.984], ["Cu", 6.778, 6.064, 9.984], ["Cu", 8.205, 3.924, 9.984], ["Cu", 0.357, 1.784, 9.984], ["Cu", 2.14, 1.427, 8.242], ["Cu", 3.567, 8.561, 8.242], ["Cu", 4.994, 6.421, 8.242], ["Cu", 6.421, 4.281, 8.242], ["Cu", 7.848, 2.14, 8.242], ["Cu", 0.0, 0.0, 8.242], ["Cu", 1.427, 7.134, 8.242], ["Cu", 2.854, 4.994, 8.242], ["Cu", 4.281, 2.854, 8.242], ["Cu", 5.707, 0.713, 8.242], ["Cu", 7.134, 7.848, 8.242], ["Cu", 8.561, 5.707, 8.242], ["Cu", 0.713, 3.567, 8.242], ["Cu", 2.497, 3.21, 6.5], ["Cu", 3.924, 1.07, 6.5], ["Cu", 5.351, 8.205, 6.5], ["Cu", 6.778, 6.064, 6.5], ["Cu", 8.205, 3.924, 6.5], ["Cu", 0.357, 1.784, 6.5], ["Cu", 1.784, 8.918, 6.5], ["Cu", 3.21, 6.778, 6.5], ["Cu", 4.637, 4.637, 6.5], ["Cu", 6.064, 2.497, 6.5], ["Cu", 7.491, 0.357, 6.5], ["Cu", 8.918, 7.491, 6.5], ["Cu", 1.07, 5.351, 6.5], ["Ru", 3.111, 8.53, 27.012], ["Ru", 5.894, 0.183, 27.012], ["Ru", 8.676, 1.11, 27.012], ["Ru", 2.184, 2.038, 27.012], ["Ru", 4.966, 2.965, 27.012], ["Ru", 7.748, 3.893, 27.012], ["Ru", 1.256, 4.82, 27.012], ["Ru", 4.039, 5.748, 27.012], ["Ru", 6.821, 6.675, 27.012], ["Ru", 0.329, 7.603, 27.012], ["Al", 4.966, 7.603, 28.527], ["Al", 7.748, 8.53, 28.527], ["Al", 1.256, 0.183, 28.527], ["Al", 4.039, 1.11, 28.527], ["Al", 6.821, 2.038, 28.527], ["Al", 0.329, 2.965, 28.527], ["Al", 3.111, 3.893, 28.527], ["Al", 5.894, 4.82, 28.527], ["Al", 8.676, 5.748, 28.527], ["Al", 2.184, 6.675, 28.527], ["Ru", 3.111, 8.53, 30.043], ["Ru", 5.894, 0.183, 30.043], ["Ru", 8.676, 1.11, 30.043], ["Ru", 2.184, 2.038, 30.043], ["Ru", 4.966, 2.965, 30.043], ["Ru", 7.748, 3.893, 30.043], ["Ru", 1.256, 4.82, 30.043], ["Ru", 4.039, 5.748, 30.043], ["Ru", 6.821, 6.675, 30.043], ["Ru", 0.329, 7.603, 30.043], ["Cu", 0.13, 1.858, 17.062], ["Cu", 1.544, 9.023, 16.861], ["Cu", 3.059, 6.612, 16.983], ["Cu", 2.592, 3.58, 16.926], ["Cu", 7.605, 0.235, 16.939], ["Cu", 8.986, 7.471, 17.161], ["Cu", 0.952, 5.327, 17.28], ["Cu", 8.071, 3.991, 17.299], ["Cu", 2.246, 1.733, 18.26], ["Cu", 3.934, 1.058, 16.669], ["Cu", 5.253, 7.903, 16.839], ["Cu", 4.796, 4.848, 16.992], ["Cu", 4.613, 2.819, 18.245], ["Cu", 0.662, 3.659, 15.335], ["Cu", 2.026, 1.563, 15.286], ["Cu", 3.472, 8.461, 15.233], ["Cu", 4.999, 6.352, 15.1], ["Cu", 6.508, 4.337, 15.256], ["Cu", 7.942, 2.141, 15.119], ["Cu", 9.22, 9.258, 15.132], ["Cu", 1.347, 7.091, 15.252], ["Cu", 2.845, 5.064, 15.119], ["Cu", 4.334, 2.968, 15.242], ["Cu", 5.782, 0.601, 15.192], ["Cu", 7.17, 7.763, 15.226], ["Cu", 8.56, 5.706, 15.341], ["Cu", 1.033, 5.347, 13.468], ["Cu", 2.486, 3.227, 13.496], ["Cu", 3.9, 1.081, 13.584], ["Cu", 5.337, 8.186, 13.475], ["Cu", 6.814, 6.051, 13.448], ["Cu", 8.223, 3.954, 13.472], ["Cu", 0.385, 1.812, 13.445], ["Cu", 1.773, 8.929, 13.499], ["Cu", 3.178, 6.792, 13.421], ["Cu", 4.658, 4.619, 13.424], ["Cu", 6.073, 2.499, 13.517], ["Cu", 7.488, 0.331, 13.431], ["Cu", 8.917, 7.455, 13.452], ["Cu", 1.422, 7.141, 11.72], ["Cu", 2.847, 4.987, 11.73], ["Cu", 4.279, 2.831, 11.746], ["Cu", 5.686, 0.721, 11.753], ["Cu", 7.128, 7.847, 11.721], ["Cu", 8.564, 5.703, 11.701], ["Cu", 0.718, 3.568, 11.719], ["Cu", 2.158, 1.429, 11.74], ["Cu", 3.564, 8.587, 11.739], ["Cu", 4.995, 6.421, 11.725], ["Cu", 6.427, 4.265, 11.725], ["Cu", 7.843, 2.143, 11.738], ["Cu", 0.009, 0.002, 11.732], ["Ru", 0.271, 3.1, 19.289], ["Ru", 6.025, 0.184, 20.889], ["Ru", 8.624, 1.177, 20.894], ["Ru", 2.086, 2.077, 20.968], ["Ru", 5.096, 3.014, 20.899], ["Ru", 7.773, 3.939, 20.929], ["Ru", 1.159, 4.841, 20.968], ["Ru", 4.075, 5.708, 20.903], ["Ru", 6.908, 6.638, 20.949], ["Ru", 0.236, 7.553, 20.964], ["Al", 4.959, 7.607, 22.458], ["Al", 7.756, 8.543, 22.538], ["Al", 1.264, 0.186, 22.491], ["Al", 4.038, 1.099, 22.498], ["Al", 6.811, 2.026, 22.523], ["Al", 0.327, 2.974, 22.552], ["Al", 3.124, 3.886, 22.481], ["Al", 5.879, 4.83, 22.528], ["Al", 8.68, 5.755, 22.593], ["Al", 2.19, 6.664, 22.514], ["Ru", 3.116, 8.526, 23.998], ["Ru", 5.883, 0.177, 23.989], ["Ru", 8.681, 1.111, 23.996], ["Ru", 2.191, 2.034, 24.0], ["Ru", 4.961, 2.966, 23.988], ["Ru", 7.741, 3.889, 23.998], ["Ru", 1.272, 4.817, 24.012], ["Ru", 4.038, 5.753, 23.999], ["Ru", 6.805, 6.684, 23.995], ["Ru", 0.343, 7.613, 24.009], ["Al", 4.967, 7.605, 25.503], ["Al", 7.746, 8.532, 25.499], ["Al", 1.259, 0.188, 25.501], ["Al", 4.042, 1.112, 25.499], ["Al", 6.818, 2.034, 25.498], ["Al", 0.326, 2.965, 25.503], ["Al", 3.117, 3.89, 25.501], ["Al", 5.895, 4.819, 25.501], ["Al", 8.672, 5.749, 25.498], ["Al", 2.185, 6.676, 25.504], ["Al", 1.056, 0.092, 19.474], ["Ru", 3.064, 8.456, 20.938], ["Ru", 7.789, 8.463, 19.271], ["Ru", 6.047, 4.806, 19.254], ["Al", 2.055, 6.634, 19.418], ["Al", 4.012, 1.114, 19.826], ["Ru", 8.621, 5.756, 19.29], ["Al", 2.983, 3.962, 19.508], ["Ru", 7.041, 2.192, 19.221], ["Al", 5.138, 7.422, 19.406], ["Cu", 6.898, 6.191, 17.238], ["Cu", 3.313, 8.598, 18.299], ["Cu", 5.64, 0.413, 18.253], ["Cu", 6.301, 2.395, 16.757]]}, "run_times": ["r²SCAN relaxation of a bulk crystal, in our DFT code (1 atoms): 7 s on 8 vCPUs (AMD EPYC).", "r²SCAN relaxation of a bulk crystal, in our DFT code (2 atoms): 8 s on 16 vCPUs (AMD EPYC).", "r²SCAN relaxation of the bulk crystals on their common plane lattice, in our DFT code (1 atoms): 20 s on 16 vCPUs (AMD EPYC).", "search for the stack's forms with the learned potentials PET-MAD-XS and PET-MAD, 6 runs (162 to 175 atoms): 915 to 2,528 s each on 16 vCPUs (AMD EPYC, Intel Xeon).", "r²SCAN relaxation of the stack, in our DFT code, 8 runs (160 to 163 atoms): 19 to 53 s each on one H200.", "r²SCAN single point of a strained bulk crystal, in our DFT code, 2 runs (1 to 2 atoms): 20 to 28 s each on 16 vCPUs (AMD EPYC).", "search at one count of a lead's atoms with the learned potentials PET-MAD-XS and PET-MAD, 5 runs (165 to 177 atoms): 568 to 1,396 s each on 16 vCPUs (AMD EPYC, Intel Xeon).", "r²SCAN relaxation of the stack, in our DFT code, 16 runs (171 to 176 atoms): 19 to 50 s each on one H100.", "r²SCAN single point, in our DFT code, 4 runs (175 atoms): 163 to 275 s each on one H100.", "r²SCAN relaxation of one of the parted halves, in our DFT code (91 atoms): 155 s on 16 vCPUs (AMD EPYC).", "r²SCAN single point, in our DFT code, 5 runs (91 to 163 atoms): 34 to 253 s each on one H200.", "PBEsol relaxation of a bulk crystal, in our DFT code (1 atoms): 6 s on 8 vCPUs (AMD EPYC).", "PBEsol relaxation of a bulk crystal, in our DFT code (2 atoms): 9 s on 16 vCPUs (AMD EPYC).", "PBEsol single point, in our DFT code, 2 runs (91 to 163 atoms): 23 to 46 s each on one H200.", "RPBE relaxation of a bulk crystal, in our DFT code (1 atoms): 10 s on 8 vCPUs (AMD EPYC).", "RPBE relaxation of a bulk crystal, in our DFT code (2 atoms): 10 s on 16 vCPUs (AMD EPYC).", "RPBE single point, in our DFT code, 2 runs (91 to 163 atoms): 26 to 38 s each on one H200.", "r²SCAN relaxation of one of the parted halves, in our DFT code, 2 runs (70 atoms): 17 to 22 s each on one H100.", "r²SCAN single point, in our DFT code, 2 runs (70 atoms): 2,567 to 4,809 s each on 16 vCPUs (AMD EPYC, Intel Xeon).", "PBEsol single point, in our DFT code (70 atoms): 473 s on 16 vCPUs (Intel Xeon).", "RPBE single point, in our DFT code (70 atoms): 586 s on 16 vCPUs (Intel Xeon).", "PBEsol single point, in our DFT code (175 atoms): 51 s on one H100.", "RPBE single point, in our DFT code (175 atoms): 53 s on one H100.", "PBEsol single point of a strained bulk crystal, in our DFT code, 2 runs (1 to 2 atoms): 21 to 39 s each on 16 vCPUs (Intel Xeon).", "RPBE single point of a strained bulk crystal, in our DFT code, 2 runs (1 to 2 atoms): 14 to 19 s each on 16 vCPUs (AMD EPYC, Intel Xeon).", "r²SCAN transmission in our DFT code, 3 runs (323 atoms): 148 to 372 s each on one H100.", "PBEsol transmission in our DFT code (323 atoms): 239 s on one H100.", "LDA transmission in our DFT code (323 atoms): 337 s on one H100.", "r²SCAN transmission in our DFT code (311 atoms): 280 s on one H200.", "PBEsol transmission in our DFT code (311 atoms): 239 s on one H200.", "LDA transmission in our DFT code (311 atoms): 294 s on one H200."]}